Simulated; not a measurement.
{"formula": "Zr2RuPtSb2", "space_group": "I-42d", "property": "Bader charges", "method": {"name": "r²SCAN, with Bader's analysis of the density", "program": "our DFT code", "known_error": "In our tests on over 100 crystals, our DFT code's and VASP's mean charges of an element differed by 0.01 e in the median, and by about 0.3 e at most, in perchlorates, where our DFT code's match a calculation with all the electrons."}, "notes": ["A Bader charge is not an oxidation state: in a salt it's usually smaller, and in an alloy it also counts how the atoms share the space.", "Our own script averages the atoms' charges, and gives any maximum of the density on a bond between two like atoms of a non-metal or metalloid to those atoms.", "The values leave out spin–orbit coupling.", "The remaining notes are on the crystal's structure and ground state.", "The gap in r²SCAN is typically 20 to 30% too narrow, by our tests."], "values": {"mean_charges_e": {"Zr": 1.66, "Ru": -1.27, "Pt": -1.61, "Sb": -0.21}, "mean_basin_volumes_Å3": {"Zr": 14.8, "Ru": 22.0, "Pt": 25.1, "Sb": 25.3}}, "structure": {"cell": {"a": 6.347, "c": 12.655}, "sites": [["Zr", "8d", 0.2464, 0.25, 0.125], ["Ru", "4a", 0, 0, 0], ["Pt", "4b", 0, 0, 0.5], ["Sb", "8d", 0.7597, 0.25, 0.125]], "relaxed_in": "r²SCAN", "starting_structure": "a calculated one from the Open Quantum Materials Database"}, "ground_state": {"method": "r²SCAN", "program": "our DFT code", "energy_above_hull_meV_per_atom": 0, "magnetic_order": "none"}, "run_times": {"this_property": ["Our DFT code, r²SCAN single point with Bader charges (12 atoms, 147 k-points): 39 s on 4 vCPUs (AMD EPYC)."]}}